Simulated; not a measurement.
{"formula": "YMg4Rh", "space_group": "Pmma", "property": "relaxed structure and formation energy", "method": {"name": "r²SCAN", "program": "dft", "known_error": "On alloys and other crystals with few anions or none in our tests, it missed measured formation enthalpies by 0.05 eV per atom and volumes by 1.5% on average. Its competing phases and elements may have used any of our builds. Put on one zero, their energies agreed within 0.13 meV per atom in nine of ten, but about one magnetic run in fifty ended in another state."}, "notes": ["A learned potential took the relaxation's first steps, and DFT finished it. No distortion of lower symmetry was looked for, except any that an order of spins or orbitals brings, so the crystal may be unstable against one.", "The hull is built from a list of measured and predicted phases of these elements, in the same method. Most of those were relaxed by a learned potential and then loosely by DFT, which in a few left the potential's cell as it was.", "In our tests the cohesive energies of 22 transition metals missed by 0.4 eV per atom on average, and a compound carries its elements' errors in proportion.", "The states at the Fermi level are averaged over about 0.1 eV.", "A label such as Mg1 counts that element's sites, in the structure's order.", "The formation energy is relative to hcp Y (ferromagnetic in r²SCAN, unlike the real metal; the moments lower that metal by about 40 meV per Y atom), hcp Mg and fcc Rh.", "Our list of phases has no other structure of this formula, so none was compared."], "structure": {"cell": {"a": 8.432, "b": 4.267, "c": 7.345}, "sites": [["Y", "2e", 0.25, 0, 0.4108], ["Mg", "2a", 0, 0, 0], ["Mg", "2f", 0.25, 0.5, 0.0422], ["Mg", "4j", 0.0641, 0.5, 0.6966], ["Rh", "2e", 0.25, 0, 0.7828]], "relaxed_in": "r²SCAN", "before_relaxation": {"source": "a calculated one from the Alexandria database", "space_group": "Pmma", "cell": {"a": 8.727, "b": 4.17, "c": 7.334}, "sites": [["Y", "2e", 0.25, 0, 0.409], ["Mg", "2a", 0, 0, 0], ["Mg", "2f", 0.25, 0.5, 0.0453], ["Mg", "4j", 0.0626, 0.5, 0.6952], ["Rh", "2e", 0.25, 0, 0.7873]]}}, "values": {"formation_energy_eV_per_atom": -0.306, "energy_above_hull_meV_per_atom": 32, "cohesive_energy_eV_per_atom": 3.04, "band_gap_eV": 0.0, "states_at_fermi_level_per_eV_per_atom": 0.59, "unenhanced_sommerfeld_coefficient_mJ_per_K2_per_mol_of_atoms": 1.4, "density_g_per_cm3": 3.63, "volume_Å3_per_atom": 22.02, "magnetic_order": "none", "dimensions_of_bonding": 3, "is_polar": false, "nearest_neighbours_Å": {"Mg–Rh": 2.64, "Y–Rh": 2.73}, "neighbours": {"Y": "1 Rh at 2.73 Å and 10 Mg (4 at 3.38, 2 at 3.45 and 4 at 3.49 Å)", "Mg1": "2 Rh at 2.64 Å (180° apart) and 8 Mg (4 at 3.02 and 4 at 3.13 Å)", "Mg2": "2 Rh at 2.86 Å, 8 Mg (2 at 2.98, 4 at 3.02 and 2 at 3.27 Å) and 2 Y at 3.45 Å [distorted cuboctahedron]", "Mg3": "2 Rh at 2.72 Å, 6 Mg at 2.98 to 3.27 Å and 4 Y (2 at 3.38 and 2 at 3.49 Å)", "Rh": "8 Mg (2 at 2.64, 4 at 2.72 and 2 at 2.86 Å) and 1 Y at 2.73 Å"}, "lowest_mixture_of_other_formulas": [{"formula": "Mg44Rh7", "space_group": "F-43m", "share_of_atoms": 0.376, "formation_energy_eV_per_atom": -0.228, "structure_is_from": "the Materials Project"}, {"formula": "YMgRh", "space_group": "Pnma", "share_of_atoms": 0.314, "formation_energy_eV_per_atom": -0.664, "structure_is_by_analogy": true}, {"formula": "Y6Mg23Rh", "space_group": "Fm-3m", "share_of_atoms": 0.31, "formation_energy_eV_per_atom": -0.142, "structure_is_by_analogy": true}], "energy_above_that_mixture_meV_per_atom": 32}, "notes_on_the_results": {"notes": ["The relaxed crystal is itself among the listed phases, one from Alexandria.", "No lower state came from starting with parallel spins."]}, "run_times": {"relaxation_and_ground_state": ["The learned potential PET-MAD, first guess at the structure, which DFT may not use (12 atoms): 10 s on 4 vCPUs (AMD EPYC).", "r²SCAN single point, 4 runs (12 atoms): from 12 s (32 k-points, spin-polarised) to 24 s (144 k-points, spin-polarised, light settings) on 4 vCPUs (AMD EPYC), summing to 69 s.", "r²SCAN single point (12 atoms, 360 k-points): 9 s on 16 vCPUs (AMD EPYC).", "r²SCAN relaxation (12 atoms, 160 k-points, 7 steps): 14 s on 16 vCPUs (AMD EPYC).", "r²SCAN single point with band energies (12 atoms, 168 k-points, bands at 170 k-points): 13 s on 16 vCPUs (AMD EPYC).", "Together these used 15 vCPU-minutes."]}}